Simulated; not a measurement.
{"formula": "Ba3MnPuS6", "space_group": "R-3c", "property": "magnetic ground state among collinear orders", "method": {"name": "r²SCAN+rVV10", "program": "dft", "known_error": "On compounds of Ce, Yb and the actinides in our tests, it told rightly whether a magnet has a net moment or is an antiferromagnet in 29 of 41, and gave moments to 30 of 43 that have no magnetic order."}, "notes": ["The moments are spins alone, and a site's is that within a sphere whose radius is about 0.4 of its atom's shortest bond.", "The values with spin–orbit coupling rest on a further run, with no atom moved and the spins started along c. All the others leave it out. A small change in an actinide's spin doesn't show that the coupling matters little.", "The polarisation is averaged over about 0.1 eV.", "A partly filled 5f shell has several states in r²SCAN, and a calculation can end in one that is up to 0.1 eV per atom above the lowest, with another gap and another ranking of the magnetic orders.", "The moments on plutonium are the spins alone, without the orbital moment, which opposes the spin and is usually as large or larger. The real moments on plutonium, and their order, may be quite different, or they may vanish. With five 5f electrons plutonium's real moment is about 1 μB at most, and with six it is zero, so a larger spin here doesn't mean a larger real moment.", "The ground state's two gaps alone don't show whether spin–orbit coupling has inverted the bands.", "Without a U, r²SCAN+rVV10 can turn an insulating sulfide or selenide with moments into a metal, as r²SCAN did GaV₄S₈ in our tests, though most such metals had no gap in HSE06 either.", "r²SCAN+rVV10 can give a metal moments that are too large, or that the real one lacks, and can choose the wrong order."], "caution": "Some of these results are doubtful; see the notes after them.", "values": {"magnetic_order": "ferromagnetic", "kind_of_order_is_decided_in_this_method": false, "net_moment_μB_per_formula_unit": 9.0, "magnetisation_T": 0.37, "site_moments_μB": {"Mn": 4.14, "Pu": 4.26}, "spin_polarisation_at_fermi_level_percent": 100, "whole_band_gap_of_the_insulating_spin_eV": 2.46, "with_spin_orbit": {"sizes_of_spin_moments_μB": {"Mn": 4.16, "Pu": 4.01}, "net_spin_moment_μB_per_formula_unit": 8.83}, "without_it_on_the_same_k_points": {"sizes_of_spin_moments_μB": {"Mn": 4.14, "Pu": 4.26}, "net_spin_moment_μB_per_formula_unit": 9.0}, "list_of_orders": [{"order": "parallel spins", "energy_meV_per_magnetic_atom": 0}, {"order": "spins opposed in none of the Mn–Pu pairs at 3.42 Å, none of the Mn–Mn pairs at 6.84 Å and 2/3 of the Mn–Pu pairs at 7.01 Å", "energy_meV_per_magnetic_atom": 1.5}, {"order": "spins opposed in half of the Mn–Pu pairs at 3.42 Å, none of the Mn–Mn pairs at 6.84 Å and half of the Mn–Pu pairs at 7.01 Å", "energy_meV_per_magnetic_atom": 14.9}, {"order": "Mn opposed to Pu (spins opposed in all of the Mn–Pu pairs at 3.42 Å, none of the Mn–Mn pairs at 6.84 Å and all of the Mn–Pu pairs at 7.01 Å)", "energy_meV_per_magnetic_atom": 38}]}, "structure": {"cell": {"a": 11.982, "c": 13.685}, "sites": [["Ba", "18e", 0.3791, 0, 0.25], ["Mn", "6b", 0, 0, 0], ["Pu", "6a", 0, 0, 0.25], ["S", "36f", 0.0261, 0.1796, 0.385]], "relaxed_in": "r²SCAN+rVV10", "starting_structure": "a guess, made by putting other elements into another crystal's structure, and relaxing or resizing it with learned potentials"}, "ground_state": {"method": "r²SCAN+rVV10", "program": "dft", "energy_above_hull_meV_per_atom": 0}, "notes_on_the_results": {"notes": ["By their coarse meshes of k-points, the list's energies can be several meV off.", "The magnetic order is undecided, since the lowest states are too close to rank with confidence. One of them has opposed spins and no net moment, and the values are for another.", "This is the lowest state found from 12 collinear starts. The list's distances and energies, per Mn or Pu atom, are from rougher runs with fewer k-points, on the structure relaxed from parallel spins. With the full k-points, and relaxed only where that promised a gain, the best other state lies 1.3 meV per Mn or Pu atom higher. The list leaves out further states, from +15.3 up.", "It is a half-metal, with its gap in the minority spin. r²SCAN puts the filled 5f levels of plutonium too high and the empty ones too low, which can close a gap, and then makes its magnetic order and spin polarisation unreliable."]}}